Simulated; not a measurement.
{"formula": "Sc4Mn2Cu3C3", "space_group": "C2/c", "property": "Bader charges", "method": {"name": "r²SCAN, with Bader's analysis of the density", "program": "our DFT code", "known_error": "In our tests on over 100 crystals, our DFT code's and VASP's mean charges of an element differed by 0.01 e in the median, and by about 0.3 e at most, in perchlorates, where our DFT code's match a calculation with all the electrons."}, "notes": ["A Bader charge is not an oxidation state: in a salt it's usually smaller, and in an alloy it also counts how the atoms share the space.", "Our own script averages the atoms' charges, and gives any maximum of the density on a bond between two like atoms of a non-metal or metalloid to those atoms.", "Electrons between the atoms, as in an electride, count as an atom's unless the density has a maximum there.", "The remaining notes are on the crystal's structure and ground state.", "r²SCAN can give a metal moments that are too large, or that the real one lacks, and can choose the wrong order."], "structure": {"cell": {"a": 9.542, "b": 5.516, "c": 13.211, "beta": 104.72}, "sites": [["Sc", "8f", 0.1193, 0.0737, 0.1017], ["Sc", "8f", 0.2094, 0.088, 0.3983], ["Mn", "8f", 0.0646, 0.4112, 0.9308], ["Cu", "4e", 0, 0.8344, 0.25], ["Cu", "8f", 0.1261, 0.4575, 0.2482], ["C", "4c", 0.25, 0.25, 0], ["C", "8f", 0.0793, 0.2615, 0.4998]], "relaxed_in": "r²SCAN", "starting_structure": "a calculated one from the Open Quantum Materials Database"}, "values": {"mean_charges_e": {"Sc": 1.63, "Mn": 0.8, "Cu": -0.85, "C": -1.86}, "mean_basin_volumes_Å3": {"Sc": 10.5, "Mn": 11.2, "Cu": 20.5, "C": 14.0}}, "ground_state": {"method": "r²SCAN", "program": "our DFT code", "energy_above_hull_meV_per_atom": 125, "magnetic_order": "antiferromagnetic"}, "run_times": {"this_property": ["Our DFT code, r²SCAN single point with Bader charges (24 atoms, 300 k-points, spin-polarised): 2.1 min on 16 vCPUs (AMD EPYC)."]}}